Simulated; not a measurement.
{"material": "amorphous Zn₃₅In₂₇Sn₂₄Al₁₄ oxide", "family": "amorphous oxide semiconductors", "design": {"base": "Zn", "second": "Sn", "second_percent": 24, "third": "Al", "third_percent": 14, "fourth": "In", "fourth_percent": 27}, "nominal_atomic_percent": {"Al": 5.73, "In": 11.04, "O": 59.1, "Sn": 9.82, "Zn": 14.31}, "method": "One cell of this glass, which learned potentials quenched from the melt and DFT then relaxed. One cell's values scatter about the glass's. Springs kept the hot anions from pairing. So fast a quench leaves more disorder than a real glass has, and the composition may really crystallise or unmix. VASP then calculated the cells in r²SCAN+rVV10 at one k-point, without spin. A cell counts as relaxed if no force is over 0.15 eV/Å. A learned potential proposes how the ions follow a strain or a field, and directions in which it slides are pinned. That can leave one cell's modulus a fifth too high. The moduli are Voigt's averages, an upper bound. Neighbours are counted within 1.32 times the cation's usual distance to its three nearest anions, and their means are over the cations. The mean bond length averages each kind of bond's median. The formation energy is from the elements' crystals and molecules, whose runs had their own cutoff and k-meshes, with no correction. The electrons' responses are plain r²SCAN's. ε∞ is from our DFT code, by perturbation theory on a 3×3×3 mesh, with the cells as VASP had relaxed them. The ions' part of κ is VASP's, with Born charges from a finite field at one k-point. The spectrum is VASP's, of independent electrons on a 3×3×3 mesh, with the empty bands raised by HSE06's shift. Tauc's line is fitted where α is 30,000 to 200,000 per cm, and no gap is given where it ends well below the cells' lowest transitions. The index is at 633 nm, from our DFT code's ε∞, with that spectrum's dispersion.", "check_against_measurements": {"summary": "Against measurements on dense films and bulk glasses of oxides and oxynitrides, this method's mean error, and its root-mean-square error in a change, were: density 1% low and 5% (45 cases); Young's modulus 18% low and 21% (29 cases); index 1% high and 3% (34 cases); dielectric constant κ 3% low and 37% (76 cases); Tauc gap 13% low and 23% (31 cases, and 1 with no value). Over amorphous materials of all sorts, they were 1% high and 2% for 50 bond lengths, and 1% high and 13% for 53 coordination numbers. No formation energy or thermal conductivity was compared. Those cases had ε∞ from VASP's finite field at one k-point, so the index and κ with our DFT code's ε∞ haven't been compared with measurements.", "properties": {"density": {"bar": "met", "least_change_taken_as_resolved": "12%"}, "Young's modulus": {"bar": "missed, with an error in a change of 21% (23% among films), against a bar of 11% and 64% for predicting no change", "least_change_taken_as_resolved": "26%"}, "refractive index": {"bar": "missed, with an error in a change of 4.1% among films, against a bar of 3.5% and 19% for predicting no change", "least_change_taken_as_resolved": "7%"}, "dielectric constant κ": {"bar": "missed, with an error in a change of 37% (45% among films), against a bar of 15% and 90% for predicting no change", "least_change_taken_as_resolved": "57%"}, "mean bond length": {"bar": "missed, with an error in a change of 2.7% among films, against a bar of 2% and 22% for predicting no change", "least_change_taken_as_resolved": "4%"}, "mean coordination number": {"bar": "missed, with an error in a change of 13% (15% among films), against a bar of 10% and 69% for predicting no change", "least_change_taken_as_resolved": "17%"}}}, "atoms_in_the_cell": {"Al": 6, "In": 12, "O": 59, "Sn": 9, "Zn": 14}, "density_g_per_cm3": 5.974, "youngs_modulus_gpa": 96.921, "mean_coordination": 5.098, "mean_bond_length_angstrom": 2.037, "formation_energy_ev_per_atom": -1.925, "static_dielectric_constant": 13.404, "refractive_index": 2.069, "bulk_modulus_gpa": 89.151, "shear_modulus_gpa": 36.746, "electronic_dielectric_constant": 4.082, "hse06_gap_between_levels_at_gamma_ev": 2.453, "failures": [], "structure_from_the_learned_potential": {"cubic_cell_side_angstrom": 10.774, "positions_angstrom": {"Al": [[6.568, 7.952, 4.132], [4.685, 0.154, 0.195], [3.434, 7.533, 4.366], [10.174, 5.488, 7.741], [9.234, 9.825, 9.585], [1.882, 2.173, 3.542]], "In": [[2.191, 2.923, 0.324], [4.569, 0.069, 3.932], [3.872, 4.933, 2.611], [1.419, 10.513, 9.326], [2.608, 4.261, 7.408], [10.095, 1.588, 1.385], [7.528, 10.586, 2.07], [8.802, 7.496, 1.481], [2.19, 7.48, 1.569], [6.293, 5.268, 10.281], [0.616, 5.141, 2.727], [9.054, 8.859, 6.306]], "O": [[7.706, 7.529, 5.4], [10.009, 2.163, 5.819], [4.001, 0.095, 1.885], [5.008, 8.42, 7.932], [1.844, 6.717, 3.713], [5.544, 1.947, 3.617], [10.146, 5.799, 4.402], [8.314, 8.38, 10.42], [6.848, 6.536, 8.505], [4.049, 1.86, 10.654], [6.275, 1.093, 0.878], [2.899, 3.992, 9.512], [2.984, 2.85, 2.282], [6.947, 2.248, 6.027], [3.944, 5.767, 8.013], [6.946, 7.057, 2.598], [5.906, 0.778, 8.947], [7.874, 9.577, 8.229], [5.144, 7.331, 5.096], [9.95, 6.058, 9.389], [2.392, 5.368, 1.263], [8.675, 1.32, 2.903], [0.816, 0.933, 2.831], [2.451, 10.306, 7.499], [1.049, 3.61, 4.024], [4.19, 2.823, 7.107], [10.556, 6.37, 1.201], [0.248, 3.619, 1.155], [10.744, 8.882, 5.038], [9.033, 9.221, 2.542], [8.651, 2.911, 0.336], [10.31, 0.143, 8.375], [2.276, 7.359, 10.153], [6.444, 3.488, 9.277], [4.061, 7.218, 2.628], [4.157, 4.562, 4.569], [3.275, 10.061, 10.207], [6.188, 9.513, 3.353], [5.78, 9.401, 0.164], [8.241, 1.834, 8.198], [5.495, 4.329, 1.386], [2.65, 7.339, 6.048], [8.725, 0.29, 0.021], [5.072, 6.92, 10.561], [1.579, 2.253, 7.51], [0.024, 9.133, 9.981], [2.881, 1.363, 4.719], [8.965, 4.682, 6.764], [1.066, 1.149, 0.112], [10.22, 7.227, 7.072], [10.381, 3.717, 8.84], [1.175, 9.145, 1.88], [6.262, 4.835, 6.401], [3.34, 9.288, 4.489], [8.051, 5.524, 0.662], [4.916, 0.118, 6.231], [7.996, 10.565, 5.724], [0.885, 5.142, 6.709], [7.406, 4.309, 4.026]], "Sn": [[5.425, 6.533, 6.974], [3.109, 1.191, 6.651], [6.603, 8.362, 9.374], [9.735, 4.556, 10.674], [10.291, 2.016, 7.758], [5.768, 3.465, 4.931], [0.725, 7.038, 5.476], [6.755, 0.495, 7.123], [7.402, 1.737, 10.077]], "Zn": [[10.508, 3.975, 5.381], [7.47, 3.656, 7.467], [3.533, 9.094, 6.459], [3.675, 8.411, 9.363], [2.127, 10.745, 1.549], [5.447, 7.996, 1.527], [0.352, 7.336, 10.054], [4.616, 2.677, 9.031], [3.357, 5.769, 10.023], [0.029, 9.719, 3.316], [4.951, 2.336, 1.778], [8.243, 5.655, 5.206], [7.105, 4.996, 2.338], [8.529, 1.488, 4.782]]}}, "structure_relaxed_by_dft": {"cubic_cell_side_angstrom": 10.749, "positions_angstrom": {"Al": [[6.567, 7.933, 4.135], [4.681, 0.161, 0.178], [3.433, 7.51, 4.355], [10.153, 5.47, 7.719], [9.219, 9.808, 9.578], [1.867, 2.164, 3.532]], "In": [[2.186, 2.916, 0.322], [4.552, 0.058, 3.918], [3.876, 4.927, 2.61], [1.426, 10.483, 9.296], [2.611, 4.268, 7.361], [10.062, 1.585, 1.375], [7.501, 10.565, 2.053], [8.799, 7.483, 1.504], [2.182, 7.452, 1.545], [6.281, 5.266, 10.26], [0.618, 5.128, 2.724], [9.058, 8.864, 6.318]], "O": [[7.69, 7.53, 5.422], [9.974, 2.136, 5.795], [4.001, 0.1, 1.871], [5.023, 8.412, 7.912], [1.852, 6.682, 3.708], [5.525, 1.937, 3.628], [10.108, 5.799, 4.374], [8.31, 8.363, 10.415], [6.847, 6.52, 8.5], [4.024, 1.855, 10.608], [6.254, 1.102, 0.873], [2.851, 3.972, 9.461], [2.972, 2.847, 2.283], [6.927, 2.24, 6.03], [3.959, 5.746, 8.01], [6.95, 7.031, 2.613], [5.88, 0.776, 8.929], [7.859, 9.565, 8.228], [5.139, 7.306, 5.081], [9.908, 6.043, 9.359], [2.394, 5.342, 1.252], [8.631, 1.344, 2.88], [0.801, 0.926, 2.817], [2.434, 10.275, 7.47], [1.031, 3.595, 4.023], [4.187, 2.825, 7.05], [10.553, 6.367, 1.194], [0.24, 3.612, 1.16], [10.732, 8.873, 5.033], [9.026, 9.229, 2.532], [8.621, 2.92, 0.329], [10.285, 0.108, 8.325], [2.262, 7.321, 10.113], [6.423, 3.489, 9.251], [4.053, 7.196, 2.62], [4.122, 4.553, 4.578], [3.272, 10.022, 10.184], [6.168, 9.474, 3.33], [5.79, 9.396, 0.167], [8.226, 1.816, 8.187], [5.48, 4.316, 1.366], [2.656, 7.308, 6.042], [8.702, 0.305, 0.019], [5.045, 6.918, 10.549], [1.571, 2.247, 7.471], [0.033, 9.132, 10.003], [2.862, 1.345, 4.699], [8.947, 4.665, 6.735], [1.049, 1.149, 0.092], [10.202, 7.218, 7.066], [10.348, 3.705, 8.811], [1.202, 9.12, 1.905], [6.253, 4.832, 6.394], [3.33, 9.262, 4.486], [8.039, 5.517, 0.668], [4.9, 0.114, 6.224], [7.97, 10.531, 5.704], [0.881, 5.135, 6.681], [7.374, 4.28, 4.029]], "Sn": [[5.425, 6.529, 6.962], [3.097, 1.183, 6.626], [6.606, 8.344, 9.362], [9.713, 4.549, 10.648], [10.267, 1.995, 7.732], [5.731, 3.45, 4.949], [0.732, 7.023, 5.463], [6.74, 0.488, 7.11], [7.373, 1.748, 10.053]], "Zn": [[10.443, 3.958, 5.357], [7.46, 3.649, 7.458], [3.554, 9.064, 6.463], [3.696, 8.357, 9.37], [2.126, 10.722, 1.514], [5.443, 8.012, 1.55], [0.339, 7.326, 10.009], [4.598, 2.681, 8.991], [3.347, 5.728, 10.006], [0.043, 9.735, 3.319], [4.937, 2.324, 1.783], [8.2, 5.649, 5.191], [7.101, 4.96, 2.332], [8.476, 1.497, 4.757]]}}, "run_times": ["r²SCAN response to a field in our DFT code, 4 runs (98 to 100 atoms): 25 to 35 s each on one H100."]}